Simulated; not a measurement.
{"formula": "AgMgRhF6", "space_group": "P-31c", "property": "electronic permittivity and Born charges", "method": {"name": "HSE06 perturbation theory, with the ions held, on the structure from r²SCAN", "program": "dft", "known_error": "In our tests of HSE06 on 19 crystals without moments, the electronic permittivity was typically 2% from the measured one, and at worst 35% too low."}, "notes": ["The indices and the reflectance, at normal incidence, hold well below the gap and above the vibrations, and the polarisability is by Clausius and Mossotti's relation. A single permittivity is a mean over directions, and the single index and the reflectance follow from the mean electronic permittivity. The principal indices are listed lowest first, and the birefringence is their spread.", "Tensors have x along a and y in the plane of a and b, and a Born tensor is that of the atom at its site's listed position, with a row for each direction of the field.", "The structure's stability wasn't tested in HSE06.", "The remaining notes are on the crystal's structure and ground state.", "r²SCAN puts Cu's and Ag's filled d levels too high, so such a compound's gap is typically 1 to 2 eV too narrow, and can close."], "values": {"electronic_permittivity": 2.49, "refractive_index": 1.58, "principal_refractive_indices": [1.555, 1.59, 1.59], "birefringence": 0.035, "reflectance_below_the_gap": 0.05, "electronic_polarisability_Å3_per_formula_unit": 9.88, "electronic_permittivity_tensor": [[2.53, 0, 0], [0, 2.53, 0], [0, 0, 2.42]], "born_charges_e": [{"site": "Ag", "mean": 1.41, "tensor": [[1.3, -0.08, 0], [0.08, 1.3, 0], [0, 0, 1.62]]}, {"site": "Mg", "mean": 2.04, "tensor": [[2.35, 0, 0], [0, 2.35, 0], [0, 0, 1.43]]}, {"site": "Rh", "mean": 2.67, "tensor": [[2.93, 0, 0], [0, 2.93, 0], [0, 0, 2.16]]}, {"site": "F", "mean": -1.02, "tensor": [[-0.98, -0.33, -0.1], [-0.4, -1.22, -0.48], [-0.14, -0.5, -0.87]]}]}, "structure": {"cell": {"a": 5.255, "c": 10.422}, "sites": [["Ag", "2b", 0, 0, 0], ["Mg", "2c", "1/3", "2/3", 0.25], ["Rh", "2d", "2/3", "1/3", 0.25], ["F", "12i", 0.0013, 0.3598, 0.648]], "relaxed_in": "r²SCAN", "starting_structure": "a calculated one from the Alexandria database"}, "ground_state": {"method": "r²SCAN", "program": "dft", "energy_above_hull_meV_per_atom": 30, "magnetic_order": "none"}, "run_times": {"this_property": ["HSE06 single point (18 atoms, 32 k-points): 15 s on 16 vCPUs (AMD EPYC).", "HSE06 DFPT permittivity and Born charges with their ground state (18 atoms, 32 k-points, further k-points of its own for the field's response): 68 s on 16 vCPUs (AMD EPYC).", "Together these used 22 vCPU-minutes."]}}